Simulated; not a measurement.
{"formula": "HfZrO4", "space_group": "Cmmm", "property": "a dopant's or impurity's charge states, levels and formation energy", "of": {"defect": "interstitial Ag"}, "series": ["Guests between the atoms in HfZrO4 (Cmmm)", "Ag between the atoms in different crystals"], "results": {"r²SCAN": {"method": {"name": "r²SCAN supercell at one k-point, searched from several starting structures in PBEsol, corrected for its size, and set against HSE06's band edges, with the energies of the states that are stable or nearly so from a larger supercell of 144 atoms", "program": "VASP 6.6.1 for the supercells and the alignment of the band edges, and our DFT code for the host's permittivities, gap in HSE06 and competing phases, with our own scripts for the search, the relaxations and the size correction", "known_error": "As it's run here, against 10 measured levels of interstitials (all in Si or Ge), this method was 0.08 eV off on average, or 7% of the gap (18% at worst), where guessing mid-gap is 27% off. Any that it didn't find in the gap (2) count as at its edge. That passed our mark. As it's run here, against 33 measured levels of 4d and 5d metals on a site (21 in Si or Ge), this method was 0.18 eV off on average, or 14% of the gap (35% at worst), and mostly too high, where guessing mid-gap is 26% off. Any that it didn't find in the gap (5) count as at its edge. That passed our mark. The tests of the method as it's run here weren't blind: the calculation, and our rules for which values count, were refined after results on those cases had been seen, though nothing was fitted to them. Formation energies were checked only for 8 interstitial 3d metals in Si, and were 0.43 eV (16%) from measured ones on average, and mostly too low.", "formation_energies": "They are VASP's, all lowered by 0.05 eV, which is our DFT code's difference from it on single points at a charge of +1, each with its own elements. That is because VASP's PAW files here are lighter. At a charge of −5 the shifted energy still lies about 0.17 eV below our DFT code's."}, "values": {"host_band_gap_in_HSE06_eV": 5.3, "stable_charges": [3, 2, 1, -1], "further_charges_may_be_stable": true, "transition_levels": [{"charges": "+3/+2", "above_valence_band_eV": 1.15, "below_conduction_band_eV": 4.15}, {"charges": "+2/+1", "above_valence_band_eV": 1.63, "below_conduction_band_eV": 3.67}, {"charges": "+1/-1", "above_valence_band_eV": 4.46, "below_conduction_band_eV": 0.84}], "formation_energy_with_fermi_level_at_valence_band_top_eV": {"+3": -1.82, "+2": -0.68, "+1": 0.95, "0": 5.74, "-1": 9.87}, "formation_energy_with_fermi_level_in_mid_gap_eV": 3.6, "growth_for_these_energies": {"favours_the_defect": "most", "chemical_potentials_from_elements_at_0_K_eV": {"Ag": 0.0}, "in_equilibrium_with": ["elemental Ag"]}, "unpaired_electrons": {"+3": 0, "+2": 1, "+1": 0, "-1": 0}, "capture_of_a_carrier": {"charge_before": 2, "captures": "electron", "zero_phonon_line_eV": 3.67, "relaxation_energy_eV": 1.06, "mean_phonon_energy_meV": null, "huang_rhys_factor": null, "classical_barrier_to_nonradiative_capture_eV": null, "emission_peak_if_radiative_eV": 2.61, "emission_width_at_300_K_eV": null}}, "bader_charges": {"method": "Bader's partition of r²SCAN's density in our DFT code, on VASP's structures and spins, in units of e. They are usually much smaller than formal charges.", "by_the_cell's_charge": {"+3": {"guest": 1.08, "nearest_neighbours": [{"element": "O", "count": 6, "mean_charge": -1.24, "in_the_perfect_crystal": -1.36}]}, "+2": {"guest": 0.83, "nearest_neighbours": [{"element": "O", "count": 6, "mean_charge": -1.3, "in_the_perfect_crystal": -1.36}]}, "+1": {"guest": 0.51, "nearest_neighbours": [{"element": "O", "count": 4, "mean_charge": -1.32, "in_the_perfect_crystal": -1.37}]}, "−1": {"guest": -0.23, "nearest_neighbours": [{"element": "Hf", "count": 2, "mean_charge": 2.62, "in_the_perfect_crystal": 2.75}, {"element": "Zr", "count": 1, "mean_charge": 2.53, "in_the_perfect_crystal": 2.72}, {"element": "O", "count": 3, "mean_charge": -1.35, "in_the_perfect_crystal": -1.37}]}, "−4": {"guest": -0.34, "nearest_neighbours": [{"element": "Hf", "count": 1, "mean_charge": 2.03, "in_the_perfect_crystal": 2.75}, {"element": "O", "count": 3, "mean_charge": -1.34, "in_the_perfect_crystal": -1.37}]}, "−5": {"guest": -0.42, "nearest_neighbours": [{"element": "Hf", "count": 1, "mean_charge": 1.97, "in_the_perfect_crystal": 2.75}, {"element": "O", "count": 3, "mean_charge": -1.34, "in_the_perfect_crystal": -1.37}]}}}, "second_code": {"method": "Our DFT code repeated the stable states in r²SCAN as single points on VASP's structures and spins, with its own PAW files and its own energies of the elements. It then searched each for a lower electronic state, with the spin free and the atoms held. The structures, the band edges, any change in a larger supercell and any hydrogen-like estimate are taken from the first calculation, so those aren't checked.", "levels_above_valence_band": {"(+3/+2)": {"VASP_eV": 1.15, "dft_eV": 1.19, "difference_as_percent_of_the_gap": 0.7}, "(+2/+1)": {"VASP_eV": 1.63, "dft_eV": 1.65, "difference_as_percent_of_the_gap": 0.4}, "(+1/−1)": {"VASP_eV": 4.46, "dft_eV": 4.48, "difference_as_percent_of_the_gap": 0.5}}, "formation_energy_from_the_elements_in_mid_gap": {"VASP_eV": 3.65, "dft_eV": 3.6, "difference_as_percent": -1.4}, "search_by_charge": {"+3": "It found no state more than 0.05 eV lower.", "+2": "It found no state more than 0.05 eV lower.", "+1": "It found no state more than 0.05 eV lower.", "−1": "It found no state more than 0.05 eV lower.", "−4": "It found no state more than 0.05 eV lower.", "−5": "It found no state more than 0.05 eV lower."}}, "g0w0": {"method": "Our DFT code ran G₀W₀ from r²SCAN, without spin–orbit coupling, on the host's own cell, with a k-mesh of 5×3×3, and on the defect's closed shells, with the supercell's 72 sites and one k-point. A closed shell's quasiparticle gives the level with the atoms held, and our own code corrects that for the cell's size, taking its charge as a point. VASP's energy of the relaxation that follows is added where an electron leaves, and subtracted where one arrives. A level that takes several electrons at once is the mean of its steps. These levels weren't converged in the cell's size or checked against measurements, and a d or f level can depend strongly on the functional from which G₀W₀ starts.", "host's_gap_eV": 5.73, "levels": {"(+3/+2)": {"r²SCAN's_level_as_percent_of_HSE06's_gap": 22, "G₀W₀'s_level_above_its_valence_band_eV": 1.01, "as_percent_of_its_gap": 18, "steps": [{"from_charge": 3, "to_charge": 2, "G₀W₀'s_level_with_the_atoms_held_eV": 1.91, "r²SCAN's_relaxation_energy_eV": 0.9}]}, "(+2/+1)": {"r²SCAN's_level_as_percent_of_HSE06's_gap": 31, "G₀W₀'s_level_above_its_valence_band_eV": 1.48, "as_percent_of_its_gap": 26, "steps": [{"from_charge": 1, "to_charge": 2, "G₀W₀'s_level_with_the_atoms_held_eV": 0.41, "r²SCAN's_relaxation_energy_eV": 1.07, "change_in_a_larger_supercell_eV": 0.01}]}, "(+1/−1)": {"r²SCAN's_level_as_percent_of_HSE06's_gap": 84, "G₀W₀'s_level_above_its_valence_band_eV": 4.76, "as_percent_of_its_gap": 83, "steps": [{"from_charge": 1, "to_charge": 0, "G₀W₀'s_level_with_the_atoms_held_eV": 5.68, "r²SCAN's_relaxation_energy_eV": 0.42, "change_in_a_larger_supercell_eV": -0.01}, {"from_charge": -1, "to_charge": 0, "G₀W₀'s_level_with_the_atoms_held_eV": 3.09, "r²SCAN's_relaxation_energy_eV": 1.13, "change_in_a_larger_supercell_eV": 0.06}]}}}}, "HSE06": {"method": {"name": "HSE06 supercell at one k-point, with the atoms relaxed from where r²SCAN left them after a search in PBEsol, and also from where the other hybrid did, and corrected for its size, with r²SCAN's changes of energy in a larger supercell of 144 atoms", "program": "Our DFT code, after the semilocal runs in VASP 6.6.1, with our own scripts for the search, the relaxations and the size correction", "known_error": "As it's run here, against 9 measured levels of interstitials (all in Si or Ge), this method was 0.13 eV off on average, or 12% of the gap (28% at worst), where guessing mid-gap is 26% off. Any that it didn't find in the gap (2) count as at its edge. That missed our pass mark, since it lacked over a fifth of the levels. It gave no value for 1 more. As it's run here, against 33 measured levels of 4d and 5d metals on a site (21 in Si or Ge), this method was 0.12 eV off on average, or 10% of the gap (32% at worst), and mostly too high, where guessing mid-gap is 26% off. Any that it didn't find in the gap (6) count as at its edge. That passed our mark. The tests of the method as it's run here weren't blind: the calculation, and our rules for which values count, were refined after results on those cases had been seen, though nothing was fitted to them."}, "values": {"host_band_gap_eV": 5.36, "stable_charges": [3, 2, 1, -1], "further_charges_may_be_stable": true, "transition_levels": [{"charges": "+3/+2", "above_valence_band_eV": 1.02, "below_conduction_band_eV": 4.34}, {"charges": "+2/+1", "above_valence_band_eV": 1.51, "below_conduction_band_eV": 3.85}, {"charges": "+1/-1", "above_valence_band_eV": 4.67, "below_conduction_band_eV": 0.69}], "capture_of_a_carrier": {"charge_before": 2, "captures": "electron", "zero_phonon_line_eV": 3.85, "relaxation_energy_eV": 1.24, "mean_phonon_energy_meV": 63, "huang_rhys_factor": null, "classical_barrier_to_nonradiative_capture_eV": 1.38, "emission_peak_if_radiative_eV": 2.61, "emission_width_at_300_K_eV": 0.72}}}, "DD-RSH-CAM": {"method": {"name": "DD-RSH-CAM supercell at one k-point, with the atoms relaxed from where r²SCAN left them after a search in PBEsol, and also from where the other hybrid did, and corrected for its size, with r²SCAN's changes of energy in a larger supercell of 144 atoms", "program": "Our DFT code, after the semilocal runs in VASP 6.6.1, with our own scripts for the search, the relaxations and the size correction", "known_error": "As it's run here, against 9 measured levels of interstitials (all in Si or Ge), this method was 0.23 eV off on average, or 20% of the gap (54% at worst), and mostly too high, where guessing mid-gap is 26% off. Any that it didn't find in the gap (2) count as at its edge. That missed our pass mark, since it lacked over a fifth of the levels. It gave no value for 1 more. As it's run here, against 31 measured levels of 4d and 5d metals on a site (21 in Si or Ge), this method was 0.17 eV off on average, or 13% of the gap (32% at worst), and mostly too high, where guessing mid-gap is 25% off. Any that it didn't find in the gap (6) count as at its edge. That passed our mark. It gave no value for 2 more. The tests of the method as it's run here weren't blind: the calculation, and our rules for which values count, were refined after results on those cases had been seen, though nothing was fitted to them."}, "values": {"host_band_gap_eV": 6.52, "stable_charges": [3, 2, 1, -1], "further_charges_may_be_stable": true, "transition_levels": [{"charges": "+3/+2", "above_valence_band_eV": 1.53, "below_conduction_band_eV": 4.99}, {"charges": "+2/+1", "above_valence_band_eV": 2.2, "below_conduction_band_eV": 4.32}, {"charges": "+1/-1", "above_valence_band_eV": 5.52, "below_conduction_band_eV": 1.0}], "capture_of_a_carrier": {"charge_before": 2, "captures": "electron", "zero_phonon_line_eV": 4.32, "relaxation_energy_eV": 1.33, "mean_phonon_energy_meV": 67, "huang_rhys_factor": null, "classical_barrier_to_nonradiative_capture_eV": 1.69, "emission_peak_if_radiative_eV": 3.0, "emission_width_at_300_K_eV": 0.76}}}}, "agreement": "The functionals r²SCAN, HSE06 and DD-RSH-CAM agree that this defect can turn positive (a donor level) or negative (an acceptor level), and that it is stable at a charge of +3, +2, +1 and −1. A level counts here however deep it is, and needn't dope the crystal. Further charges may be stable in each. Of the levels that can be compared, (+2/+1) differs most: r²SCAN, HSE06 and DD-RSH-CAM put it 31%, 28% and 34% of the way up their gaps, and differ by 6% of the gap. These results aren't independent: the hybrids start from r²SCAN's structures and spins, or from each other's, and try no other charge, and r²SCAN takes HSE06's band edges.", "formation_energy_from_the_elements_in_mid_gap": {"about": "The guest comes from its element at 0 K, and any atom that it replaces returns to its own, so no compound limits their chemical potentials. The Fermi level is in the middle of HSE06's gap, and each method has its own lowest charge there. The elements have r²SCAN's structures and magnetic orders in each method, but for weak moments and moves worth under 0.05 eV, and any change that r²SCAN found in a larger supercell is added in each. Unless it's noted otherwise, the r²SCAN and rev-vdW-DF2 values are VASP's, shifted by our DFT code's difference from it on single points in r²SCAN. The HSE06 value comes from the same code and supercells as its levels, with no dispersion forces. The rev-vdW-DF2 value comes from single points in VASP on r²SCAN's structures and spins, at each charge within 0.5 eV of the lowest in r²SCAN. HSE06's and rev-vdW-DF2's formation energies haven't been checked against measurements.", "r²SCAN": {"program": "VASP, shifted towards our DFT code", "charge": 1, "energy_eV": 3.6}, "HSE06": {"program": "our DFT code", "charge": 1, "energy_eV": 3.72, "by_charge_with_fermi_level_at_valence_band_top_eV": {"+3": -1.49, "+2": -0.47, "+1": 1.04, "−1": 10.38}}, "rev-vdW-DF2": {"program": "VASP, shifted towards our DFT code", "charge": 1, "energy_eV": 3.54}, "agreement": {"on_the_sign": "they agree", "spread_eV": 0.18, "spread_as_percent_of_the_mean_size": 5}}, "explaining_quantities": {"about": "These are for the first supercell, and the charges that came out stable, except those whose energy is only an estimate. Each functional relaxes from the last one's structure, and stops once it's predicted to gain under 8 meV more (16 in r²SCAN, after its first step), so distances may be a few hundredths of an Å off its own minimum, or still the last one's. One k-point can split bonds that should be equal, by as much as 6% for a soft centre in a narrow gap, and so a splitting of that size doesn't show a real distortion. A guest's move off its site may be false too. Orbitals are Kohn–Sham ones at the supercell's one k-point, which misses the band edges, and count from that functional's own valence-band top with no correction for the cell's charge, so they aren't transition levels. The nearest atoms needn't all be bonded.", "host_band_edges_on_r²SCAN's_structure_with_the_mean_potentials_aligned": {"r²SCAN": {"valence_band_top_eV": 0.0, "conduction_band_bottom_eV": 4.17}, "HSE06": {"valence_band_top_eV": -0.7, "conduction_band_bottom_eV": 4.59}}, "host_static_permittivity_in_r²SCAN_principal_values": [27.3, 30.3, 32.2], "r²SCAN": {"moments_and_shares": "within VASP's atomic spheres", "by_charge": {"+3": {"no_atom_moved_in_this_functional": true, "nearest_atoms_Å": {"O": [1.95, 1.95, 2.19, 2.2, 2.37, 2.37]}, "largest_move_of_a_host_atom_Å": 0.4, "the_cell's_moment_μB": 0, "highest_filled_orbital": {"eV": -0.16, "percent_on_the_guest": 26}, "lowest_empty_orbital": {"eV": 0.88, "percent_on_the_guest": 41}}, "+2": {"no_atom_moved_in_this_functional": true, "nearest_atoms_Å": {"O": [2.03, 2.03, 2.32, 2.32, 2.39, 2.39]}, "largest_move_of_a_host_atom_Å": 0.36, "the_cell's_moment_μB": 1, "moment_on_the_guest_μB": 0.38, "highest_filled_orbital": {"eV": 0.52, "percent_on_the_guest": 39}, "lowest_empty_orbital": {"eV": 1.33, "percent_on_the_guest": 46}}, "+1": {"no_atom_moved_in_this_functional": true, "nearest_atoms_Å": {"O": [2.17, 2.17, 2.17, 2.18]}, "largest_move_of_a_host_atom_Å": 0.28, "the_cell's_moment_μB": 0, "highest_filled_orbital": {"eV": 0.65, "percent_on_the_guest": 43}, "lowest_empty_orbital": {"eV": 4.28, "percent_on_the_guest": 5}}, "-1": {"no_atom_moved_in_this_functional": true, "nearest_atoms_Å": {"O": [2.24, 2.3, 2.34, 2.76], "Hf": [2.61, 2.73], "Zr": [2.62]}, "largest_move_of_a_host_atom_Å": 1.2, "the_cell's_moment_μB": 0, "highest_filled_orbital": {"eV": 2.65, "percent_on_the_guest": 27}, "lowest_empty_orbital": {"eV": 4.26, "percent_on_the_guest": 3}}, "-4": {"is_settled": false, "nearest_atoms_Å": {"O": [2.22, 2.37, 2.44, 2.76], "Hf": [2.55]}, "largest_move_of_a_host_atom_Å": 1.33, "the_cell's_moment_μB": 1, "moment_on_the_guest_μB": 0.03, "highest_filled_orbital": {"eV": 3.31, "percent_on_the_guest": 6}, "lowest_empty_orbital": {"eV": 4.12, "percent_on_the_guest": 7}}, "-5": {"is_settled": false, "nearest_atoms_Å": {"O": [2.23, 2.41, 2.45], "Hf": [2.56, 2.76], "Zr": [2.78]}, "largest_move_of_a_host_atom_Å": 1.34, "the_cell's_moment_μB": 0, "highest_filled_orbital": {"eV": 3.66, "percent_on_the_guest": 8}, "lowest_empty_orbital": {"eV": 4.28, "percent_on_the_guest": 0}}}}, "HSE06": {"moments_and_shares": "Hirshfeld's and Voronoi's, in our DFT code", "by_charge": {"+3": {"nearest_atoms_Å": {"O": [1.94, 1.94, 2.1, 2.11, 2.42, 2.42]}, "largest_move_of_a_host_atom_Å": 0.4, "the_cell's_moment_μB": 0, "highest_filled_orbital": {"eV": -0.15, "percent_on_the_guest": 14}, "lowest_empty_orbital": {"eV": 2.23, "percent_on_the_guest": 37}}, "+2": {"nearest_atoms_Å": {"O": [2.02, 2.02, 2.31, 2.31, 2.37, 2.37]}, "largest_move_of_a_host_atom_Å": 0.36, "the_cell's_moment_μB": 1, "moment_on_the_guest_μB": 0.42, "highest_filled_orbital": {"eV": 0.54, "percent_on_the_guest": 29}, "lowest_empty_orbital": {"eV": 2.59, "percent_on_the_guest": 43}}, "+1": {"nearest_atoms_Å": {"O": [2.17, 2.17, 2.17, 2.17]}, "largest_move_of_a_host_atom_Å": 0.27, "the_cell's_moment_μB": 0, "highest_filled_orbital": {"eV": 0.73, "percent_on_the_guest": 35}, "lowest_empty_orbital": {"eV": 5.48, "percent_on_the_guest": 4}}, "-1": {"nearest_atoms_Å": {"O": [2.23, 2.29, 2.34, 2.78], "Hf": [2.61, 2.74], "Zr": [2.63]}, "largest_move_of_a_host_atom_Å": 1.2, "the_cell's_moment_μB": 0, "highest_filled_orbital": {"eV": 3.18, "percent_on_the_guest": 27}, "lowest_empty_orbital": {"eV": 5.39, "percent_on_the_guest": 3}}, "-4": {"is_settled": false, "nearest_atoms_Å": {"O": [2.2, 2.36, 2.43], "Hf": [2.56]}, "largest_move_of_a_host_atom_Å": 1.32, "the_cell's_moment_μB": 1, "moment_on_the_guest_μB": 0.06, "highest_filled_orbital": {"eV": 3.85, "percent_on_the_guest": 6}, "lowest_empty_orbital": {"eV": 5.19, "percent_on_the_guest": 8}}}}, "DD-RSH-CAM": {"moments_and_shares": "Hirshfeld's and Voronoi's, in our DFT code", "by_charge": {"+3": {"nearest_atoms_Å": {"O": [1.92, 1.92, 2.07, 2.07]}, "largest_move_of_a_host_atom_Å": 0.38, "the_cell's_moment_μB": 0, "highest_filled_orbital": {"eV": -0.16, "percent_on_the_guest": 11}, "lowest_empty_orbital": {"eV": 3.62, "percent_on_the_guest": 39}}, "+2": {"nearest_atoms_Å": {"O": [2.0, 2.0, 2.3, 2.3, 2.36, 2.36]}, "largest_move_of_a_host_atom_Å": 0.35, "the_cell's_moment_μB": 1, "moment_on_the_guest_μB": 0.46, "highest_filled_orbital": {"eV": 0.38, "percent_on_the_guest": 25}, "lowest_empty_orbital": {"eV": 3.99, "percent_on_the_guest": 46}}, "+1": {"nearest_atoms_Å": {"O": [2.16, 2.16, 2.17, 2.17]}, "largest_move_of_a_host_atom_Å": 0.26, "the_cell's_moment_μB": 0, "highest_filled_orbital": {"eV": 0.67, "percent_on_the_guest": 31}, "lowest_empty_orbital": {"eV": 6.62, "percent_on_the_guest": 5}}, "-1": {"nearest_atoms_Å": {"O": [2.25, 2.32, 2.35, 2.8], "Hf": [2.62, 2.79], "Zr": [2.65]}, "largest_move_of_a_host_atom_Å": 1.31, "the_cell's_moment_μB": 0, "highest_filled_orbital": {"eV": 3.67, "percent_on_the_guest": 30}, "lowest_empty_orbital": {"eV": 6.59, "percent_on_the_guest": 3}}, "-4": {"is_settled": false, "nearest_atoms_Å": {"O": [2.19, 2.36, 2.44], "Hf": [2.57]}, "largest_move_of_a_host_atom_Å": 1.32, "the_cell's_moment_μB": 1, "moment_on_the_guest_μB": 0.05, "highest_filled_orbital": {"eV": 4.26, "percent_on_the_guest": 6}, "lowest_empty_orbital": {"eV": 6.32, "percent_on_the_guest": 8}}, "-5": {"is_settled": false, "nearest_atoms_Å": {"O": [2.21, 2.4, 2.43], "Hf": [2.55]}, "largest_move_of_a_host_atom_Å": 1.33, "the_cell's_moment_μB": 0, "highest_filled_orbital": {"eV": 4.7, "percent_on_the_guest": 7}, "lowest_empty_orbital": {"eV": 6.62, "percent_on_the_guest": 2}}}}}, "structure": {"host": {"relaxed_in": "r²SCAN", "relaxed_by": "our DFT code", "cell": {"a": 6.855, "b": 6.871, "c": 3.238}, "sites": [["Hf", "2a", 0, 0, 0], ["Zr", "2c", 0.5, 0, 0.5], ["O", "4g", 0.3043, 0, 0], ["O", "4j", 0, 0.1935, 0.5]], "starting_structure": "a calculated one from the Materials Project"}, "defect_in_r²SCAN": {"supercell_vectors_Å": [[6.855, -6.871, 0.0], [-6.855, -6.871, 0.0], [0.0, 0.0, -9.715]], "the_16_nearest_atoms_from_the_guest_by_charge_Å": {"+3": [["O", -1.91, 0.38, -0.01], ["O", 1.91, -0.39, 0.01], ["O", 0.38, 1.62, 1.43], ["O", -0.38, -1.63, -1.43], ["O", 0.41, 1.76, -1.52], ["O", -0.41, -1.77, 1.52], ["Zr", -2.05, -1.93, 0.03], ["Zr", 2.06, 1.93, -0.03], ["Hf", -1.75, 1.87, -1.68], ["Hf", 1.75, -1.87, 1.68], ["Hf", -1.79, 1.85, 1.67], ["Hf", 1.79, -1.85, -1.67], ["O", -1.72, 3.05, 0.01], ["O", 1.72, -3.05, 0.0], ["O", -1.67, 0.42, -3.19], ["O", 1.67, -0.43, 3.19]], "+2": [["O", 1.99, -0.4, 0.0], ["O", -2.0, 0.4, 0.0], ["O", 0.4, 1.72, 1.51], ["O", -0.4, -1.72, -1.5], ["O", 0.4, 1.78, -1.54], ["O", -0.4, -1.78, 1.54], ["Zr", -2.02, -1.9, 0.01], ["Zr", 2.02, 1.9, -0.01], ["Hf", -1.75, 1.83, -1.66], ["Hf", 1.75, -1.83, 1.66], ["Hf", -1.76, 1.82, 1.66], ["Hf", 1.76, -1.82, -1.66], ["O", -1.72, 3.05, 0.0], ["O", 1.72, -3.05, 0.0], ["O", -1.67, 0.4, -3.19], ["O", 1.68, -0.41, 3.19]], "+1": [["O", 0.37, 1.99, -0.78], ["O", -0.37, -1.99, -0.77], ["O", 1.96, -0.41, 0.86], ["O", -1.96, 0.41, 0.86], ["Hf", -1.82, 1.9, -0.81], ["Hf", 1.83, -1.9, -0.8], ["Zr", 1.89, 1.83, 0.89], ["Zr", -1.89, -1.83, 0.89], ["O", -1.7, 0.42, -2.32], ["O", 1.71, -0.42, -2.32], ["O", 0.39, 1.71, 2.41], ["O", -0.38, -1.72, 2.41], ["Zr", -1.71, -1.72, -2.39], ["Zr", 1.71, 1.72, -2.39], ["Hf", -1.72, 1.72, 2.47], ["Hf", 1.73, -1.72, 2.48]], "-1": [["O", -0.49, -2.12, 0.51], ["O", -2.0, 0.14, -1.12], ["O", 1.92, -0.69, -1.15], ["Hf", -1.84, 1.76, 0.57], ["Zr", 1.74, 1.61, -1.12], ["Hf", 1.69, -2.06, 0.56], ["O", 0.57, 2.65, 0.51], ["O", -1.87, 0.21, 2.13], ["O", 1.81, -0.68, 2.19], ["Zr", 1.56, 1.48, 2.04], ["Zr", -2.01, -1.99, -1.12], ["O", 0.31, 1.51, -2.69], ["O", -0.44, -1.93, -2.61], ["O", 3.03, 1.46, 0.53], ["Zr", -1.86, -1.92, 2.15], ["Hf", -1.77, 1.48, -2.7]], "-4, not settled": [["O", 0.14, -2.21, -0.07], ["O", 1.63, -0.04, 1.71], ["O", 1.6, -0.01, -1.84], ["Hf", 1.42, 2.11, -0.09], ["O", -2.1, -0.69, 1.66], ["Hf", -2.01, -1.92, -0.08], ["Zr", -1.89, 1.48, 1.44], ["O", -0.74, 2.74, -0.07], ["O", -2.09, -0.69, -1.81], ["Zr", -1.87, 1.46, -1.57], ["Zr", 1.59, -2.1, 1.58], ["Zr", 1.56, -2.08, -1.73], ["O", -0.61, 1.4, 3.18], ["O", 2.83, -2.12, -0.09], ["O", 1.49, 2.79, 1.79], ["O", -0.61, 1.38, -3.34]], "-5, not settled": [["O", 0.11, -2.23, -0.05], ["O", 1.63, -0.06, 1.78], ["O", 1.61, -0.04, -1.85], ["Hf", 1.41, 2.14, -0.06], ["Hf", -2.04, -1.86, -0.05], ["Zr", -1.9, 1.44, 1.42], ["Zr", -1.89, 1.43, -1.51], ["O", -0.75, 2.73, -0.04], ["O", -2.15, -0.69, 1.73], ["O", -2.14, -0.69, -1.82], ["Zr", 1.55, -2.1, 1.6], ["Zr", 1.53, -2.09, -1.7], ["O", 2.79, -2.14, -0.06], ["O", -0.64, 1.36, 3.24], ["O", 1.47, 2.78, 1.83], ["O", -0.64, 1.34, -3.34]]}}}, "notes": {"on all the methods": ["Charges from +3 to −5 were calculated, in a supercell of 72 atoms whose images lie 9.7 Å apart. There, at one mean-value k-point, away from Γ, VASP relaxed 294 defect structures with PBEsol, and then, with r²SCAN, the best at each charge that the defect held. A relaxation stops, often at its first step in the second functional, once it is predicted to gain under 4 meV more in the first or 8 meV in the second (16 after its first step), and that gain is counted. One that runs out of steps may have up to 50 meV left. The size correction (after Kumagai and Oba) uses a static permittivity of 27 to 32 by axis. Of the structures in PBEsol, 200 began from random places, at charges of +3, +2, +1, 0, −1, −2, −3, −4 and −5, and two of these came to no usable end. An earlier best structure at each such charge was also relaxed further in PBEsol, towards a tolerance of 0.2 meV. Where PBEsol left other forms near the best there, the lowest few were relaxed in r²SCAN too. Last, 13 in PBEsol began from the best structure of a nearby charge. That stage, with its finds carried to nearby charges, lowered the first supercell's own state by 0.09 eV at −1, 0.10 eV at −3, 0.33 eV at −4 and 0.44 eV at −5. Since the first supercell's size can decide between close structures, seven more of them, at charges of +2, +1, −2, −3 and −5, were relaxed in r²SCAN in a larger one too. So was one that came of relaxing a winner's structure at a nearby charge in the first supercell, at a charge of −2. For the charge −3 such a structure lies 0.16 eV (3% of HSE06's gap) below the earlier choice there, and 0.14 eV below it in the first supercell. It takes that one's place in both cells. A structure that was replaced didn't go on to the hybrids, in which it could be the lower.", "No charge more positive than +3 was calculated, though it may reach one, so a level may be missing, and the formation energy too high.", "Only its likeliest places and some random ones were calculated, so a lower one may have been missed.", "A guest that takes a host atom's site, and leaves that atom between the others, can count as this defect too, but the search often misses such forms. The values aren't compared with those of the two as separate defects, which may cost less.", "Only the nearest neighbours are listed, so longer bonds may be left out.", "Every value leaves out spin–orbit coupling, which in r²SCAN hardly changes the host's gap.", "The host was relaxed with its symmetry kept. On a coarser k-mesh that both codes took, VASP's gap with the supercell's PAW files differs from our DFT code's in HSE06 by −0.014 eV (−0.3%), and in DD-RSH-CAM by −0.007 eV (−0.1%).", "DD-RSH-CAM's share of exact exchange comes from the electronic permittivity in r²SCAN, and wasn't made self-consistent. Fitted to the screening in the random-phase approximation on r²SCAN's bands, its inverse range is 1.44 Å⁻¹.", "The search can still miss a lower structure. In 91 settled defects of a random sample, twelve further random starting structures at each charge that they held lowered the least energy at some Fermi level by over 0.1 eV in 11, in r²SCAN's first supercell. The median of those falls was 0.4 eV (17% of the gap), and the largest 1.9 eV. Counting unstable charges too, 27 of 424 states fell by over 0.1 eV. This record's search had one more round than was tested there, and how often that still misses a structure wasn't measured.", "At a charge of −1, −3, −4 and −5, the search's last stage replaced its earlier state, for a gain of under 0.5 eV. That earlier state could still be the lower in a larger supercell or a hybrid.", "To scale any error here, 0.1 eV is 1.9% of this crystal's gap in HSE06. The tests and other runs of ours that the methods' notes cite mostly used earlier builds of the programs."], "on r²SCAN": ["Aligned by the mean electrostatic potential, HSE06's valence-band top lies 0.70 eV below r²SCAN's, and its conduction-band bottom 0.42 eV above r²SCAN's, whose gap is 4.17 eV with the supercell's settings. Unless it is said below, a deep level stays put while those edges move, so its depth changes by that edge's shift.", "With r²SCAN, VASP also relaxed the states that are stable or nearly so in a larger supercell, of 144 atoms whose images lie 13.7 Å apart, and corrected them likewise. That changed their energies by +0.01 eV at +3, +0.02 eV at +2, +0.02 eV at +1, +0.01 eV at 0, +0.06 eV at −1, +0.11 eV at −2, +0.12 eV at −3, +0.22 eV at −4 and +0.44 eV at −5. The results include those changes, while the structures and the relaxation that follows a capture are the first cell's. Any other charge takes the change of the nearest one that was repeated, or of that one's earlier structure where the larger cell chose another. Counting from the valence-band top, and with the structures that the larger cell chose, the first cell alone gave (+3/+2) at 1.15 eV; (+2/+1) at 1.62 eV; (+1/−1) at 4.44 eV; (−1/−4) at 4.79 eV; (−4/−5) at 4.99 eV. Not all of that is settled. A still larger cell might move (−4/−5) by up to as much again, either way.", "The level (+1/−1) takes more than one electron at once (negative U), and there the charge 0 lies 0.32 eV higher.", "At a charge of +1, it has 4 O at 2.17 Å. At a charge of +2, with one unpaired electron and 38% of the atoms' spin on one Ag, it has 6 O at 2.03 to 2.39 Å. At a charge of +3, it has 6 O at 1.95 to 2.37 Å. At a charge of −1, it has 3 O at 2.24 to 2.34 Å, 2 Hf at 2.61 to 2.73 Å and 1 Zr at 2.62 Å, and one O atom has moved 1.2 Å away from it. At a charge of −4, with one unpaired electron and 76% of the atoms' spin on two Zr, it has 3 O at 2.22 to 2.44 Å and 1 Hf at 2.55 Å, and one O atom has moved 1.3 Å away from it.", "At a charge of +2 the defect can capture an electron from the conduction-band bottom, which frees 3.67 eV. The atoms then move, by 9.8 amu^½ Å in mass-weighted distance, and give 1.06 eV to phonons, so the emission peaks at 2.61 eV. Of that relaxation, 0.38 eV is the correction for the cell's size, mostly for the ions' polarisation beyond it. The motion and its forces are only those within the cell. Any error in HSE06's gap passes into these energies. So this capture's relaxation probably includes a step from one well to another, which one pair of parabolas doesn't describe, and no phonon energy, Huang–Rhys factor, barrier or width is given. This isn't the light of a transition within Ag's own d or f shells, which wasn't calculated. The electron is taken from its band's edge, though by this method it first traps itself in this crystal, by 0.37 eV, which would lower the zero-phonon line by as much. In our tests of an earlier version of this method in GaN, emission peaks were 0.15 to 0.9 eV too low, or 4 to 26% of its gap.", "Where Ag has a partly filled d or f shell, its levels are less sure, since r²SCAN misplaces such a shell. At a charge of −5 the correction for the cell's size is −0.4 eV. It takes the charge as a point, and hasn't been tested here at so high a charge, so what rests on that state is less sure than usual. The search stops at a charge of −5, though the defect may have room for more electrons. So a level may be missing, and the formation energy too high where the Fermi level is high.", "A charge more negative than −1 would be unusual for this defect, and isn't counted. Its last electrons may be trapped on the host's atoms beside it. Whether a charge more negative than −1 is stable isn't known, since that turns on an energy that this method can't give.", "These numbers aren't settled, and are only for information. With the Fermi level at the valence-band top, the formation energy came out at 14.77 eV at a charge of −2, 19.59 eV at −3, 24.40 eV at −4 and 29.61 eV at −5. Counted from the valence-band top, the runs put the level (−1/−4) at 4.84 eV and the level (−4/−5) at 5.21 eV.", "With the Fermi level less than 0.61 eV above the valence-band top its energy is below zero, so it would form until it had pushed the Fermi level back.", "HSE06 often makes so wide a gap too narrow, by a few tenths of an eV or, in the widest, by over 2 eV, so levels may lie further from one edge or both than is given, and one just inside the true gap may be missed. The edges' error also passes into the formation energies of charged states, and of those with a shallow or localised carrier.", "The chemical potentials rest on energies at 0 K in r²SCAN, by our DFT code, of the elements, the host and any competing phases, each relaxed within its symmetry and searched for lower magnetic states in small cells. Those phases were picked from lists of known and predicted crystals by earlier calculations and learned potentials' estimates, so one may have been missed. Unmeasured cells that seem to be only the host with a little of the guest weren't counted."], "on HSE06": ["Our DFT code then relaxed the perfect cell and 13 of the defect's structures in HSE06, on the same lattice. The perfect cell's atoms moved by up to 0.01 Å, which gained 0.09 eV, and the defect's structures were given the same moves beforehand. The valence-band top and the gap of 5.36 eV are HSE06's by our DFT code for the crystal's own cell, whose atoms were relaxed likewise, but on a k-mesh and with its symmetry kept. That widened the gap by 0.06 eV.", "The study in r²SCAN has these doubts. A charge more negative than −1 would be unusual for this defect, and isn't counted. Its last electrons may be trapped on the host's atoms beside it. Whether a charge more negative than −1 is stable isn't known, since that turns on an energy that this method can't give. The hybrid started only from its structures and what those became in the other hybrid, so a level beside a charge of −4 isn't settled here either.", "At each structure's end our DFT code searched for a lower electronic state, with the net spin free. The atoms were held in that search, so it can miss a state that is lower only once they have moved. For the states that count it found none more than 0.03 eV lower.", "At a charge of −1 the defect was also relaxed from the structure and spin that it has in DD-RSH-CAM, which gave no clearly lower state that it holds tightly.", "With r²SCAN, VASP also relaxed the states that are stable or nearly so in a larger supercell, of 144 atoms whose images lie 13.7 Å apart, and corrected them likewise. That changed their energies by +0.01 eV at +3, +0.02 eV at +2, +0.02 eV at +1, +0.01 eV at 0, +0.06 eV at −1, +0.11 eV at −2, +0.12 eV at −3, +0.22 eV at −4 and +0.44 eV at −5. HSE06 wasn't run in that cell, and its energies at those charges are given the same changes. A still larger cell might move a level by up to as much again, either way. Any other charge takes the change of the nearest one that was repeated, or of that one's earlier structure where the larger cell chose another.", "As the Fermi level rises through the gap, the defect's charge seems to go from +3 to +2, then +1, then −1, then −4. (+3/+2) lies 1.02 eV above the valence-band top and 4.34 eV below the conduction-band bottom. (+2/+1) lies 1.51 eV above the valence-band top and 3.85 eV below the conduction-band bottom. (+1/−1) lies 4.67 eV above the valence-band top and 0.69 eV below the conduction-band bottom. It takes more than one electron at once (negative U), and there the charge 0 lies 0.41 eV higher. (−1/−4) isn't settled, and came out 4.98 eV above the valence-band top and 0.37 eV below the conduction-band bottom. It takes more than one electron at once, but there the charge −2 lies 0.02 eV higher and −3 lies 0.06 eV higher, so near that a negative U isn't shown.", "Counting from the valence-band top, the study from r²SCAN's energies, in HSE06's gap of 5.30 eV on r²SCAN's structure, has (+3/+2) at 1.15 eV; (+2/+1) at 1.63 eV; (+1/−1) at 4.46 eV; (−1/−4) at 4.84 eV; (−4/−5) at 5.21 eV. Not all of that study's levels are settled.", "At a charge of +1, it has 4 O at 2.17 Å. At a charge of +2, with one unpaired electron and 41% of the atoms' spin on one Ag, it has 6 O at 2.02 to 2.37 Å. At a charge of +3, it has 4 O at 1.94 to 2.11 Å. At a charge of −1, it has 3 O at 2.23 to 2.34 Å, 1 Hf at 2.61 Å and 1 Zr at 2.63 Å, and one O atom has moved 1.2 Å away from it. At a charge of −4, with one unpaired electron and 66% of the atoms' spin on two Zr, it has 3 O at 2.20 to 2.43 Å and 1 Hf at 2.56 Å, and one O atom has moved 1.3 Å away from it.", "The defect's own relaxation in HSE06 gained 0.07 eV at +3, 0.02 eV at +2, 0.01 eV at +1, 0.01 eV at 0, 0.02 eV at −1, 0.01 eV at −2, 0.01 eV at −3, 0.01 eV at −4 and 0.03 eV at −5.", "At a charge of +2 the defect can capture an electron from the conduction-band bottom, which frees 3.85 eV. The atoms then move, by 9.8 amu^½ Å in mass-weighted distance, and give 1.24 eV to phonons, so the emission peaks at 2.61 eV. Of that relaxation, 0.39 eV is the correction for the cell's size, mostly for the ions' polarisation beyond it. The motion and its forces are only those within the cell. By the forces that set off that motion, the phonons' mean energy is 63 meV. That makes the band 0.66 eV wide at half its height in the cold, and 0.72 eV at 300 K. The two states' parabolas cross 1.4 eV up, which is the classical barrier to capture without light. Any error in HSE06's gap passes into these energies. Stiff modes rule the phonons' mean energy, and far softer ones the atoms' motion, so that Huang–Rhys factor can't be trusted. This isn't the light of a transition within Ag's own d or f shells, which wasn't calculated. This hybrid's light, as it's calculated here, wasn't checked against measurement.", "Where Ag has a partly filled d or f shell, its levels are less sure, since its starting structures and spins come from semilocal functionals, and a hybrid too can misplace such a shell.", "HSE06 often makes so wide a gap too narrow, by a few tenths of an eV or, in the widest, by over 2 eV, so levels may lie further from one edge or both than is given, and one just inside the true gap may be missed.", "The search was cut short on the side of more negative charges, so one that isn't counted may be stable near the conduction band."], "on DD-RSH-CAM": ["Our DFT code then relaxed the perfect cell and 13 of the defect's structures in DD-RSH-CAM, on the same lattice. The perfect cell's atoms moved by up to 0.02 Å, which gained 0.13 eV, and the defect's structures were given the same moves beforehand. The valence-band top and the gap of 6.52 eV are DD-RSH-CAM's by our DFT code for the crystal's own cell, whose atoms were relaxed likewise, but on a k-mesh and with its symmetry kept. That widened the gap by 0.09 eV. DD-RSH-CAM's share of exact exchange falls from 100% at short range to 22% at long range, which is the inverse of the crystal's electronic permittivity, and is half way between at 0.3 Å. Where a band edge is made of d levels whose shell isn't full, DD-RSH-CAM's gap can be far too wide: by 1 to 3 eV in the monoxides from MnO to NiO (Liu et al., 2020, J. Phys.: Condens. Matter 32, 015502). In our tests it is 0.7 eV too wide in TiO₂, whose shell is empty, and in LiCoO₂, whose cobalt has no moment, it is 6.5 eV where HSE06 gives 4.2.", "The study in r²SCAN has these doubts. A charge more negative than −1 would be unusual for this defect, and isn't counted. Its last electrons may be trapped on the host's atoms beside it. Whether a charge more negative than −1 is stable isn't known, since that turns on an energy that this method can't give. The hybrid started only from its structures and what those became in the other hybrid, so a level beside a charge of −4 isn't settled here either.", "At each structure's end our DFT code searched for a lower electronic state, with the net spin free. The atoms were held in that search, so it can miss a state that is lower only once they have moved. For the states that count it found none more than 0.03 eV lower.", "At a charge of −1 the defect was also relaxed from the structure and spin that it has in HSE06, which gave no clearly lower state that it holds tightly.", "With r²SCAN, VASP also relaxed the states that are stable or nearly so in a larger supercell, of 144 atoms whose images lie 13.7 Å apart, and corrected them likewise. That changed their energies by +0.01 eV at +3, +0.02 eV at +2, +0.02 eV at +1, +0.01 eV at 0, +0.06 eV at −1, +0.11 eV at −2, +0.12 eV at −3, +0.22 eV at −4 and +0.44 eV at −5. DD-RSH-CAM wasn't run in that cell, and its energies at those charges are given the same changes. A still larger cell might move a level by up to as much again, either way. Any other charge takes the change of the nearest one that was repeated, or of that one's earlier structure where the larger cell chose another.", "As the Fermi level rises through the gap, the defect's charge seems to go from +3 to +2, then +1, then −1, then −4, then −5. (+3/+2) lies 1.53 eV above the valence-band top and 4.99 eV below the conduction-band bottom. (+2/+1) lies 2.20 eV above the valence-band top and 4.32 eV below the conduction-band bottom. (+1/−1) lies 5.52 eV above the valence-band top and 1.00 eV below the conduction-band bottom. It takes more than one electron at once (negative U), and there the charge 0 lies 0.32 eV higher. (−1/−4) isn't settled, and came out 5.82 eV above the valence-band top and 0.70 eV below the conduction-band bottom. It takes more than one electron at once (negative U), and there the charge −2 lies 0.00 eV higher and −3 lies 0.11 eV higher. (−4/−5) isn't settled, and came out 6.22 eV above the valence-band top and 0.30 eV below the conduction-band bottom.", "Counting from the valence-band top, the study from r²SCAN's energies, in HSE06's gap of 5.3 eV, has (+3/+2) at 1.15 eV; (+2/+1) at 1.63 eV; (+1/−1) at 4.46 eV; (−1/−4) at 4.84 eV; (−4/−5) at 5.21 eV. That puts (+3/+2) 4.15 eV, (+2/+1) 3.67 eV, (+1/−1) 0.84 eV, (−1/−4) 0.45 eV and (−4/−5) 0.08 eV below HSE06's conduction-band bottom. Not all of that study's levels are settled.", "At a charge of +1, it has 4 O at 2.17 Å. At a charge of +2, with one unpaired electron and 42% of the atoms' spin on one Ag, it has 6 O at 2.00 to 2.36 Å. At a charge of +3, it has 4 O at 1.92 to 2.07 Å. At a charge of −1, it has 3 O at 2.25 to 2.35 Å, 1 Hf at 2.62 Å and 1 Zr at 2.65 Å, and one O atom has moved 1.3 Å away from it. At a charge of −4, with one unpaired electron and 67% of the atoms' spin on two Zr, it has 3 O at 2.19 to 2.44 Å and 1 Hf at 2.57 Å, and one O atom has moved 1.3 Å away from it.", "The defect's own relaxation in DD-RSH-CAM gained 0.16 eV at +3, 0.06 eV at +2, 0.02 eV at +1, 0.11 eV at 0, 0.10 eV at −1, 0.06 eV at −2, 0.04 eV at −3, 0.04 eV at −4 and 0.07 eV at −5.", "At a charge of +2 the defect can capture an electron from the conduction-band bottom, which frees 4.32 eV. The atoms then move, by 9.6 amu^½ Å in mass-weighted distance, and give 1.33 eV to phonons, so the emission peaks at 3.00 eV. Of that relaxation, 0.40 eV is the correction for the cell's size, mostly for the ions' polarisation beyond it. The motion and its forces are only those within the cell. By the forces that set off that motion, the phonons' mean energy is 67 meV. That makes the band 0.70 eV wide at half its height in the cold, and 0.76 eV at 300 K. The two states' parabolas cross 1.7 eV up, which is the classical barrier to capture without light. Any error in DD-RSH-CAM's gap passes into these energies. Stiff modes rule the phonons' mean energy, and far softer ones the atoms' motion, so that Huang–Rhys factor can't be trusted. This isn't the light of a transition within Ag's own d or f shells, which wasn't calculated. This hybrid's light, as it's calculated here, wasn't checked against measurement.", "Where Ag has a partly filled d or f shell, its levels are less sure, since its starting structures and spins come from semilocal functionals, and a hybrid too can misplace such a shell. At a charge of −5 the correction for the cell's size is 1.1 eV. It takes the charge as a point, and hasn't been tested here at so high a charge, so what rests on that state is less sure than usual. The search stops at a charge of −5, though the defect may have room for more electrons. So a level may be missing where the Fermi level is high."]}, "run_times": ["HSE06 single point, with a search for lower states, in our DFT code, 2 runs (72 to 73 atoms): 193 to 493 s each on 8 vCPUs (AMD EPYC).", "HSE06 relaxation, with a search for lower states, in our DFT code, 14 runs (72 to 73 atoms): 308 to 4,536 s each on 8 vCPUs (AMD EPYC, Intel Xeon).", "HSE06 band edges of the host in our DFT code (6 atoms): 9 s on 16 vCPUs (AMD EPYC).", "HSE06 relaxation of the host's own cell in our DFT code (6 atoms): 38 s on 8 vCPUs (Intel Xeon).", "HSE06 band edges of the host in our DFT code (6 atoms): 15 s on 8 vCPUs (AMD EPYC).", "DD-RSH-CAM single point, with a search for lower states, in our DFT code, 2 runs (72 to 73 atoms): 415 to 762 s each on 8 vCPUs (AMD EPYC).", "DD-RSH-CAM relaxation, with a search for lower states, in our DFT code, 15 runs (72 to 73 atoms): 475 to 6,397 s each on 8 vCPUs (AMD EPYC, Intel Xeon).", "DD-RSH-CAM band edges of the host in our DFT code (6 atoms): 15 s on 16 vCPUs (AMD EPYC).", "DD-RSH-CAM relaxation of the host's own cell in our DFT code (6 atoms): 37 s on 8 vCPUs (AMD EPYC).", "DD-RSH-CAM band edges of the host in our DFT code (6 atoms): 45 s on 8 vCPUs (Intel Xeon).", "HSE06 single point of a reference in our DFT code (1 atoms): 16 s on 8 vCPUs (AMD EPYC).", "r²SCAN single point, with a search for lower states, in our DFT code, 7 runs (72 to 73 atoms): 51 to 253 s each on 8 vCPUs (AMD EPYC, Intel Xeon).", "r²SCAN single point of a reference in our DFT code (1 atoms): 4 s on 8 vCPUs (AMD EPYC).", "G₀W₀ of the host in our DFT code (6 atoms): 7 s on 16 vCPUs (AMD EPYC).", "G₀W₀ of a doped supercell in our DFT code, 4 runs (73 atoms): 76 to 82 s each on 16 vCPUs (AMD EPYC)."]}